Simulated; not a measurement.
{"material": "amorphous P₀.₈La₀.₂O₂.₃ on 4H-SiC", "family": "amorphous insulators on GaN and silicon carbide", "design": {"channel": "4H-SiC", "host": "P", "guest": "La", "share": 0.2, "nitrogen": 0}, "what": "one periodic stack of amorphous P₀.₈La₀.₂O₂.₃ and 4H-SiC(0001), with two interfaces", "formula": "La6C120H24O81P24Si120", "method": "Quenched from the melt with the learned potential PET-MAD, and partly relaxed in r²SCAN with the channel's inner planes held. The barriers use this stack's line-up, HSE06 edges for the channel, and dielectric-dependent PBE0 edges for the vibrating glass. The channel is two mirrored halves, whose backs are capped with hydrogen and face each other across a gap.", "check_against_measurements": {"summary": "Barriers for holes were compared with 18 photoemission values from three groups, mostly of simple oxides on GaN. A change of insulator within one group's values was 0.63 eV off, against 1.03 eV for predicting no change, but among the metal oxides alone it was hardly better than predicting no change. Barriers for electrons failed the same check (1.6 eV off, no better than no change), and oxynitrides, the interface's own dipole and the other properties are unchecked.", "properties": {"barrier for holes": {"bar": "missed, with an error in a change of 0.63 eV, where 0.5 was allowed and predicting no change gives 1.03", "least_change_taken_as_resolved": "0.65 eV"}}, "failed": {"barrier for electrons": "an error in a change of 1.63 eV, against a bar of 0.50 and 1.60 for predicting no change"}}, "known_limit": "Against 12 measured cases on GaN and SiC, ten of this method's conduction edges were within about 0.8 eV, as often high as low. MgO's was about 3 eV too low, and that of an oxide of Al and Ti 1.5 eV too high. So a change in the barrier for electrons between insulators was no better than predicting none.", "caveats": ["By our own rule, a cell is partly crystallised if its cations' strongest Bragg peak is over half a perfect crystal's. Glassy ones have 0.15 to 0.4 of it, and some lie between.", "The hybrid's gaps of these glasses can miss those of real films by about 2 eV either way. Silica's is 9.9 eV against a measured 8.9 (Afanas'ev and Stesmans, 2000), and MgO's barriers on GaN are 2.3 eV for holes and 0.1 for electrons, against a measured 1.2 and 2.8 (Supardan and colleagues, 2019)."], "quench_ps": 14.1, "partly_crystallised": false, "strongest_bragg_peak_of_the_cations": 0.243, "barriers_ev": {"electrons": 4.022, "holes": 1.872}, "r2scan_gap_at_one_k_point_ev": 0.003, "largest_force_left_ev_angstrom": 0.248, "structure_from_learned_potential": {"lattice_angstrom": [[9.228, 5.328, 0.0], [-9.228, 5.328, 0.0], [0.0, 0.0, 47.313]], "sites_fractional": [["Si", 0.9972, 0.5022, 0.5775], ["Si", 0.1717, 0.8406, 0.5796], ["Si", 0.9959, 0.0054, 0.578], ["Si", 0.1656, 0.3353, 0.5779], ["Si", 0.3332, 0.6668, 0.5799], ["Si", 0.3318, 0.1646, 0.5783], ["Si", 0.4997, 0.5023, 0.5803], ["Si", 0.6659, 0.8321, 0.5799], ["Si", 0.5031, 0.9986, 0.578], ["Si", 0.6698, 0.3385, 0.5777], ["Si", 0.8316, 0.6642, 0.5786], ["Si", 0.8416, 0.1682, 0.5794], ["C", 0.1657, 0.6704, 0.5666], ["C", 0.3366, 0.0015, 0.5649], ["C", 0.1668, 0.1679, 0.5651], ["C", 0.3322, 0.4998, 0.5657], ["C", 0.4996, 0.8322, 0.5652], ["C", 0.4992, 0.3326, 0.5664], ["C", 0.668, 0.6665, 0.5656], ["C", 0.8304, 0.9996, 0.5644], ["C", 0.6713, 0.1694, 0.5669], ["C", 0.8334, 0.5022, 0.5635], ["C", 0.0001, 0.8366, 0.5675], ["C", 0.0011, 0.3379, 0.5646], ["Si", 0.1668, 0.6676, 0.5264], ["Si", 0.3339, 0.9999, 0.5256], ["Si", 0.1668, 0.1671, 0.5257], ["Si", 0.3332, 0.5, 0.5262], ["Si", 0.4999, 0.8327, 0.526], ["Si", 0.4997, 0.3334, 0.5263], ["Si", 0.6668, 0.6666, 0.5262], ["Si", 0.8323, 0.9999, 0.5256], ["Si", 0.6681, 0.167, 0.5263], ["Si", 0.8331, 0.5004, 0.5249], ["Si", 0.9997, 0.8339, 0.5265], ["Si", 0.9998, 0.3338, 0.5255], ["C", 0.1667, 0.5, 0.5128], ["C", 0.3333, 0.8333, 0.5128], ["C", 0.1667, 1.0, 0.5128], ["C", 0.3333, 0.3333, 0.5128], ["C", 0.5, 0.6667, 0.5128], ["C", 0.5, 0.1667, 0.5128], ["C", 0.6667, 0.5, 0.5128], ["C", 0.8333, 0.8333, 0.5128], ["C", 0.6667, 1.0, 0.5128], ["C", 0.8333, 0.3333, 0.5128], ["C", 0.0, 0.6667, 0.5128], ["C", 0.0, 0.1667, 0.5128], ["Si", 0.1667, 0.5, 0.4728], ["Si", 0.3333, 0.8333, 0.4728], ["Si", 0.1667, 1.0, 0.4728], ["Si", 0.3333, 0.3333, 0.4728], ["Si", 0.5, 0.6667, 0.4728], ["Si", 0.5, 0.1667, 0.4728], ["Si", 0.6667, 0.5, 0.4728], ["Si", 0.8333, 0.8333, 0.4728], ["Si", 0.6667, 1.0, 0.4728], ["Si", 0.8333, 0.3333, 0.4728], ["Si", 0.0, 0.6667, 0.4728], ["Si", 0.0, 0.1667, 0.4728], ["C", 0.1667, 0.6667, 0.4594], ["C", 0.3333, 0.0, 0.4594], ["C", 0.1667, 0.1667, 0.4594], ["C", 0.3333, 0.5, 0.4594], ["C", 0.5, 0.8333, 0.4594], ["C", 0.5, 0.3333, 0.4594], ["C", 0.6667, 0.6667, 0.4594], ["C", 0.8333, 0.0, 0.4594], ["C", 0.6667, 0.1667, 0.4594], ["C", 0.8333, 0.5, 0.4594], ["C", 0.0, 0.8333, 0.4594], ["C", 0.0, 0.3333, 0.4594], ["Si", 0.1667, 0.6667, 0.4196], ["Si", 0.3333, 0.0, 0.4196], ["Si", 0.1667, 0.1667, 0.4196], ["Si", 0.3333, 0.5, 0.4196], ["Si", 0.5, 0.8333, 0.4196], ["Si", 0.5, 0.3333, 0.4196], ["Si", 0.6667, 0.6667, 0.4196], ["Si", 0.8333, 0.0, 0.4196], ["Si", 0.6667, 0.1667, 0.4196], ["Si", 0.8333, 0.5, 0.4196], ["Si", 0.0, 0.8333, 0.4196], ["Si", 0.0, 0.3333, 0.4196], ["C", 1.0, 0.5, 0.4064], ["C", 0.1667, 0.8333, 0.4064], ["C", 0.0, 0.0, 0.4064], ["C", 0.1667, 0.3333, 0.4064], ["C", 0.3333, 0.6667, 0.4064], ["C", 0.3333, 0.1667, 0.4064], ["C", 0.5, 0.5, 0.4064], ["C", 0.6667, 0.8333, 0.4064], ["C", 0.5, 1.0, 0.4064], ["C", 0.6667, 0.3333, 0.4064], ["C", 0.8333, 0.6667, 0.4064], ["C", 0.8333, 0.1667, 0.4064], ["Si", 1.0, 0.5, 0.3663], ["Si", 0.1667, 0.8333, 0.3663], ["Si", 0.0, 0.0, 0.3663], ["Si", 0.1667, 0.3333, 0.3663], ["Si", 0.3333, 0.6667, 0.3663], ["Si", 0.3333, 0.1667, 0.3663], ["Si", 0.5, 0.5, 0.3663], ["Si", 0.6667, 0.8333, 0.3663], ["Si", 0.5, 1.0, 0.3663], ["Si", 0.6667, 0.3333, 0.3663], ["Si", 0.8333, 0.6667, 0.3663], ["Si", 0.8333, 0.1667, 0.3663], ["C", 0.1667, 0.6667, 0.353], ["C", 0.3333, 0.0, 0.353], ["C", 0.1667, 0.1667, 0.353], ["C", 0.3333, 0.5, 0.353], ["C", 0.5, 0.8333, 0.353], ["C", 0.5, 0.3333, 0.353], ["C", 0.6667, 0.6667, 0.353], ["C", 0.8333, 0.0, 0.353], ["C", 0.6667, 0.1667, 0.353], ["C", 0.8333, 0.5, 0.353], ["C", 0.0, 0.8333, 0.353], ["C", 0.0, 0.3333, 0.353], ["H", 0.1667, 0.6667, 0.3304], ["H", 0.3333, 0.0, 0.3304], ["H", 0.1667, 0.1667, 0.3304], ["H", 0.3333, 0.5, 0.3304], ["H", 0.5, 0.8333, 0.3304], ["H", 0.5, 0.3333, 0.3304], ["H", 0.6667, 0.6667, 0.3304], ["H", 0.8333, 0.0, 0.3304], ["H", 0.6667, 0.1667, 0.3304], ["H", 0.8333, 0.5, 0.3304], ["H", 0.0, 0.8333, 0.3304], ["H", 0.0, 0.3333, 0.3304], ["Si", 0.0003, 0.5035, 0.9969], ["Si", 0.1761, 0.8423, 0.9991], ["Si", 0.9995, 0.0058, 0.0004], ["Si", 0.1653, 0.3358, 0.0012], ["Si", 0.3264, 0.6704, 0.9979], ["Si", 0.3298, 0.1664, 0.0018], ["Si", 0.4988, 0.4989, 0.0009], ["Si", 0.6542, 0.8185, 0.9979], ["Si", 0.5078, 0.9998, 0.0019], ["Si", 0.6619, 0.3261, 0.9987], ["Si", 0.8362, 0.6727, 0.9985], ["Si", 0.8384, 0.1685, 0.0017], ["C", 0.1629, 0.6706, 0.0127], ["C", 0.3398, 0.004, 0.0135], ["C", 0.1654, 0.1688, 0.0144], ["C", 0.3324, 0.503, 0.0122], ["C", 0.4981, 0.8299, 0.0131], ["C", 0.4987, 0.3318, 0.0127], ["C", 0.6671, 0.6646, 0.0132], ["C", 0.826, 0.9927, 0.0122], ["C", 0.6714, 0.1688, 0.0138], ["C", 0.8292, 0.4992, 0.0104], ["C", 0.0053, 0.8394, 0.0116], ["C", 0.0009, 0.3375, 0.0139], ["Si", 0.1658, 0.6674, 0.0526], ["Si", 0.3341, 1.0, 0.0536], ["Si", 0.1663, 0.1671, 0.0539], ["Si", 0.3328, 0.5009, 0.0528], ["Si", 0.4998, 0.8322, 0.0531], ["Si", 0.5002, 0.3334, 0.0533], ["Si", 0.6671, 0.6668, 0.0532], ["Si", 0.8311, 0.9977, 0.0529], ["Si", 0.668, 0.1677, 0.0537], ["Si", 0.8325, 0.4998, 0.0521], ["Si", 0.0012, 0.8342, 0.0527], ["Si", 0.0004, 0.3349, 0.0534], ["C", 0.1667, 0.5, 0.0664], ["C", 0.3333, 0.8333, 0.0664], ["C", 0.1667, 1.0, 0.0664], ["C", 0.3333, 0.3333, 0.0664], ["C", 0.5, 0.6667, 0.0664], ["C", 0.5, 0.1667, 0.0664], ["C", 0.6667, 0.5, 0.0664], ["C", 0.8333, 0.8333, 0.0664], ["C", 0.6667, 1.0, 0.0664], ["C", 0.8333, 0.3333, 0.0664], ["C", 0.0, 0.6667, 0.0664], ["C", 0.0, 0.1667, 0.0664], ["Si", 0.1667, 0.5, 0.1064], ["Si", 0.3333, 0.8333, 0.1064], ["Si", 0.1667, 1.0, 0.1064], ["Si", 0.3333, 0.3333, 0.1064], ["Si", 0.5, 0.6667, 0.1064], ["Si", 0.5, 0.1667, 0.1064], ["Si", 0.6667, 0.5, 0.1064], ["Si", 0.8333, 0.8333, 0.1064], ["Si", 0.6667, 1.0, 0.1064], ["Si", 0.8333, 0.3333, 0.1064], ["Si", 0.0, 0.6667, 0.1064], ["Si", 0.0, 0.1667, 0.1064], ["C", 0.1667, 0.6667, 0.1198], ["C", 0.3333, 0.0, 0.1198], ["C", 0.1667, 0.1667, 0.1198], ["C", 0.3333, 0.5, 0.1198], ["C", 0.5, 0.8333, 0.1198], ["C", 0.5, 0.3333, 0.1198], ["C", 0.6667, 0.6667, 0.1198], ["C", 0.8333, 0.0, 0.1198], ["C", 0.6667, 0.1667, 0.1198], ["C", 0.8333, 0.5, 0.1198], ["C", 0.0, 0.8333, 0.1198], ["C", 0.0, 0.3333, 0.1198], ["Si", 0.1667, 0.6667, 0.1597], ["Si", 0.3333, 0.0, 0.1597], ["Si", 0.1667, 0.1667, 0.1597], ["Si", 0.3333, 0.5, 0.1597], ["Si", 0.5, 0.8333, 0.1597], ["Si", 0.5, 0.3333, 0.1597], ["Si", 0.6667, 0.6667, 0.1597], ["Si", 0.8333, 0.0, 0.1597], ["Si", 0.6667, 0.1667, 0.1597], ["Si", 0.8333, 0.5, 0.1597], ["Si", 0.0, 0.8333, 0.1597], ["Si", 0.0, 0.3333, 0.1597], ["C", 1.0, 0.5, 0.1728], ["C", 0.1667, 0.8333, 0.1728], ["C", 0.0, 0.0, 0.1728], ["C", 0.1667, 0.3333, 0.1728], ["C", 0.3333, 0.6667, 0.1728], ["C", 0.3333, 0.1667, 0.1728], ["C", 0.5, 0.5, 0.1728], ["C", 0.6667, 0.8333, 0.1728], ["C", 0.5, 1.0, 0.1728], ["C", 0.6667, 0.3333, 0.1728], ["C", 0.8333, 0.6667, 0.1728], ["C", 0.8333, 0.1667, 0.1728], ["Si", 1.0, 0.5, 0.2129], ["Si", 0.1667, 0.8333, 0.2129], ["Si", 0.0, 0.0, 0.2129], ["Si", 0.1667, 0.3333, 0.2129], ["Si", 0.3333, 0.6667, 0.2129], ["Si", 0.3333, 0.1667, 0.2129], ["Si", 0.5, 0.5, 0.2129], ["Si", 0.6667, 0.8333, 0.2129], ["Si", 0.5, 1.0, 0.2129], ["Si", 0.6667, 0.3333, 0.2129], ["Si", 0.8333, 0.6667, 0.2129], ["Si", 0.8333, 0.1667, 0.2129], ["C", 0.1667, 0.6667, 0.2262], ["C", 0.3333, 0.0, 0.2262], ["C", 0.1667, 0.1667, 0.2262], ["C", 0.3333, 0.5, 0.2262], ["C", 0.5, 0.8333, 0.2262], ["C", 0.5, 0.3333, 0.2262], ["C", 0.6667, 0.6667, 0.2262], ["C", 0.8333, 0.0, 0.2262], ["C", 0.6667, 0.1667, 0.2262], ["C", 0.8333, 0.5, 0.2262], ["C", 0.0, 0.8333, 0.2262], ["C", 0.0, 0.3333, 0.2262], ["H", 0.1667, 0.6667, 0.2488], ["H", 0.3333, 0.0, 0.2488], ["H", 0.1667, 0.1667, 0.2488], ["H", 0.3333, 0.5, 0.2488], ["H", 0.5, 0.8333, 0.2488], ["H", 0.5, 0.3333, 0.2488], ["H", 0.6667, 0.6667, 0.2488], ["H", 0.8333, 0.0, 0.2488], ["H", 0.6667, 0.1667, 0.2488], ["H", 0.8333, 0.5, 0.2488], ["H", 0.0, 0.8333, 0.2488], ["H", 0.0, 0.3333, 0.2488], ["P", 0.2713, 0.1023, 0.719], ["O", 0.9849, 0.0382, 0.6118], ["O", 0.4487, 0.8033, 0.846], ["O", 0.1909, 0.8714, 0.6138], ["O", 0.5347, 0.7555, 0.8007], ["P", 0.5234, 0.0237, 0.6451], ["P", 0.7105, 0.1407, 0.7957], ["O", 0.849, 0.7089, 0.9649], ["O", 0.9994, 0.1887, 0.9224], ["O", 0.6495, 0.1805, 0.7711], ["O", 0.431, 0.0848, 0.9323], ["O", 0.8382, 0.1234, 0.7892], ["P", 0.0688, 0.056, 0.849], ["O", 0.586, 0.0307, 0.8734], ["O", 0.3154, 0.1418, 0.6126], ["O", 0.3476, 0.8754, 0.7678], ["P", 0.2073, 0.8007, 0.7006], ["O", 0.407, 0.4532, 0.6714], ["O", 0.733, 0.4698, 0.8011], ["O", 0.9075, 0.5058, 0.8398], ["O", 0.6891, 0.1506, 0.9245], ["O", 0.0784, 0.5658, 0.8799], ["O", 0.6965, 0.368, 0.6119], ["O", 0.1425, 0.3135, 0.966], ["O", 0.1053, 0.2819, 0.7498], ["P", 0.2433, 0.0083, 0.6344], ["O", 0.0671, 0.7355, 0.7191], ["O", 0.42, 0.5943, 0.9259], ["O", 0.0063, 0.0429, 0.9658], ["O", 0.6493, 0.168, 0.6508], ["O", 0.3187, 0.7726, 0.7177], ["P", 0.1002, 0.8377, 0.8171], ["P", 0.3529, 0.3719, 0.6986], ["P", 0.9678, 0.1743, 0.621], ["O", 0.0098, 0.4805, 0.7122], ["P", 0.0752, 0.5861, 0.8489], ["O", 0.8668, 0.5438, 0.747], ["P", 0.0691, 0.2081, 0.7222], ["O", 0.0094, 0.1503, 0.8388], ["O", 0.1832, 0.3198, 0.6992], ["La", 0.8071, 0.018, 0.8896], ["O", 0.5071, 0.9968, 0.612], ["La", 0.5902, 0.3698, 0.7589], ["O", 0.3425, 0.4913, 0.7925], ["O", 0.6309, 0.2794, 0.9639], ["La", 0.1599, 0.6511, 0.9262], ["O", 0.6183, 0.7697, 0.9632], ["O", 0.9448, 0.428, 0.7909], ["La", 0.0892, 0.3164, 0.7997], ["La", 0.7921, 0.2779, 0.6942], ["P", 0.487, 0.8717, 0.8796], ["O", 0.5412, 0.0093, 0.9675], ["P", 0.5816, 0.8666, 0.8258], ["O", 0.9299, 0.6761, 0.9176], ["P", 0.8348, 0.4238, 0.8113], ["O", 0.2406, 0.1424, 0.8437], ["O", 0.0319, 0.7502, 0.7922], ["O", 0.8351, 0.4877, 0.6573], ["O", 0.5828, 0.9974, 0.81], ["P", 0.542, 0.6239, 0.9441], ["O", 0.4993, 0.5084, 0.6133], ["P", 0.8341, 0.4973, 0.6267], ["O", 0.3287, 0.6618, 0.613], ["P", 0.2924, 0.1368, 0.8112], ["O", 0.0035, 0.5072, 0.9634], ["P", 0.3072, 0.7444, 0.7521], ["O", 0.9673, 0.4941, 0.612], ["O", 0.3161, 0.686, 0.9651], ["O", 0.3099, 0.1554, 0.9669], ["O", 0.018, 0.0, 0.8777], ["O", 0.7211, 0.901, 0.8386], ["O", 0.1975, 0.7559, 0.6712], ["O", 0.9219, 0.1473, 0.7102], ["O", 0.4308, 0.4366, 0.725], ["O", 0.8537, 0.8695, 0.9233], ["O", 0.8662, 0.1728, 0.967], ["O", 0.211, 0.8841, 0.9634], ["O", 0.2582, 0.9707, 0.812], ["O", 0.7478, 0.2552, 0.8211], ["O", 0.1139, 0.0803, 0.7209], ["O", 0.1248, 0.3083, 0.612], ["O", 0.1555, 0.5379, 0.8304], ["O", 0.8392, 0.6371, 0.6133], ["P", 0.0043, 0.1793, 0.9533], ["O", 0.1304, 0.0036, 0.652], ["O", 0.5028, 0.4975, 0.9662], ["P", 0.4705, 0.6197, 0.7804], ["O", 0.447, 0.2347, 0.8054], ["O", 0.667, 0.831, 0.613], ["O", 0.1226, 0.7543, 0.8427], ["O", 0.6661, 0.6167, 0.9269], ["O", 0.3788, 0.0293, 0.6508], ["La", 0.4875, 0.668, 0.6461], ["P", 0.2721, 0.0315, 0.945], ["O", 0.2595, 0.9677, 0.7032], ["O", 0.354, 0.1406, 0.7452], ["O", 0.4059, 0.6755, 0.7543], ["P", 0.5857, 0.1368, 0.9461], ["O", 0.9267, 0.1828, 0.6499], ["O", 0.1441, 0.6164, 0.7547], ["O", 0.5148, 0.8964, 0.6596], ["O", 0.5898, 0.6057, 0.7679], ["O", 0.016, 0.9144, 0.829], ["O", 0.5804, 0.8133, 0.8916], ["P", 0.8389, 0.7278, 0.9314], ["O", 0.6394, 0.3029, 0.7157], ["P", 0.0059, 0.5783, 0.7347], ["O", 0.1854, 0.1495, 0.7926], ["O", 0.1776, 0.0107, 0.9214], ["O", 0.3427, 0.2159, 0.6941], ["O", 0.3419, 0.8178, 0.8933]]}, "structure_after_r2scan": {"lattice_angstrom": [[9.228, 5.328, 0.0], [-9.228, 5.328, 0.0], [0.0, 0.0, 47.313]], "sites_fractional": [["Si", 0.9973, 0.4999, 0.5776], ["Si", 0.1693, 0.8373, 0.5797], ["Si", 0.9948, 0.0029, 0.5786], ["Si", 0.1647, 0.3334, 0.5783], ["Si", 0.3329, 0.6657, 0.5807], ["Si", 0.3302, 0.1618, 0.5792], ["Si", 0.4986, 0.4994, 0.5809], ["Si", 0.6655, 0.8306, 0.5804], ["Si", 0.5027, 0.9978, 0.5786], ["Si", 0.6688, 0.3357, 0.5781], ["Si", 0.8312, 0.6622, 0.5791], ["Si", 0.8399, 0.1668, 0.5786], ["C", 0.1652, 0.6682, 0.5669], ["C", 0.3355, 0.9994, 0.5656], ["C", 0.1663, 0.1659, 0.5657], ["C", 0.3316, 0.4984, 0.5663], ["C", 0.4991, 0.8314, 0.5658], ["C", 0.4978, 0.3299, 0.5671], ["C", 0.6668, 0.6639, 0.5662], ["C", 0.8296, 0.9971, 0.5646], ["C", 0.6695, 0.1676, 0.5668], ["C", 0.8327, 0.5001, 0.564], ["C", 0.9986, 0.8342, 0.5678], ["C", 0.0009, 0.3364, 0.5646], ["Si", 0.1669, 0.6673, 0.5265], ["Si", 0.3339, 0.9997, 0.526], ["Si", 0.167, 0.1669, 0.526], ["Si", 0.3332, 0.4998, 0.5265], ["Si", 0.5, 0.8327, 0.5264], ["Si", 0.4994, 0.3329, 0.5266], ["Si", 0.6667, 0.6664, 0.5265], ["Si", 0.8322, 0.9993, 0.5257], ["Si", 0.6678, 0.1668, 0.5262], ["Si", 0.8331, 0.5003, 0.5252], ["Si", 0.9993, 0.8336, 0.5266], ["Si", 0.0001, 0.3339, 0.5254], ["C", 0.1667, 0.5, 0.5128], ["C", 0.3333, 0.8333, 0.5128], ["C", 0.1667, 1.0, 0.5128], ["C", 0.3333, 0.3333, 0.5128], ["C", 0.5, 0.6667, 0.5128], ["C", 0.5, 0.1667, 0.5128], ["C", 0.6667, 0.5, 0.5128], ["C", 0.8333, 0.8333, 0.5128], ["C", 0.6667, 1.0, 0.5128], ["C", 0.8333, 0.3333, 0.5128], ["C", 0.0, 0.6667, 0.5128], ["C", 0.0, 0.1667, 0.5128], ["Si", 0.1667, 0.5, 0.4728], ["Si", 0.3333, 0.8333, 0.4728], ["Si", 0.1667, 1.0, 0.4728], ["Si", 0.3333, 0.3333, 0.4728], ["Si", 0.5, 0.6667, 0.4728], ["Si", 0.5, 0.1667, 0.4728], ["Si", 0.6667, 0.5, 0.4728], ["Si", 0.8333, 0.8333, 0.4728], ["Si", 0.6667, 1.0, 0.4728], ["Si", 0.8333, 0.3333, 0.4728], ["Si", 0.0, 0.6667, 0.4728], ["Si", 0.0, 0.1667, 0.4728], ["C", 0.1667, 0.6667, 0.4594], ["C", 0.3333, 0.0, 0.4594], ["C", 0.1667, 0.1667, 0.4594], ["C", 0.3333, 0.5, 0.4594], ["C", 0.5, 0.8333, 0.4594], ["C", 0.5, 0.3333, 0.4594], ["C", 0.6667, 0.6667, 0.4594], ["C", 0.8333, 0.0, 0.4594], ["C", 0.6667, 0.1667, 0.4594], ["C", 0.8333, 0.5, 0.4594], ["C", 0.0, 0.8333, 0.4594], ["C", 0.0, 0.3333, 0.4594], ["Si", 0.1667, 0.6667, 0.4196], ["Si", 0.3333, 0.0, 0.4196], ["Si", 0.1667, 0.1667, 0.4196], ["Si", 0.3333, 0.5, 0.4196], ["Si", 0.5, 0.8333, 0.4196], ["Si", 0.5, 0.3333, 0.4196], ["Si", 0.6667, 0.6667, 0.4196], ["Si", 0.8333, 0.0, 0.4196], ["Si", 0.6667, 0.1667, 0.4196], ["Si", 0.8333, 0.5, 0.4196], ["Si", 0.0, 0.8333, 0.4196], ["Si", 0.0, 0.3333, 0.4196], ["C", 1.0, 0.5, 0.4064], ["C", 0.1667, 0.8333, 0.4064], ["C", 0.0, 0.0, 0.4064], ["C", 0.1667, 0.3333, 0.4064], ["C", 0.3333, 0.6667, 0.4064], ["C", 0.3333, 0.1667, 0.4064], ["C", 0.5, 0.5, 0.4064], ["C", 0.6667, 0.8333, 0.4064], ["C", 0.5, 1.0, 0.4064], ["C", 0.6667, 0.3333, 0.4064], ["C", 0.8333, 0.6667, 0.4064], ["C", 0.8333, 0.1667, 0.4064], ["Si", 1.0, 0.5, 0.3663], ["Si", 0.1667, 0.8333, 0.3663], ["Si", 0.0, 0.0, 0.3663], ["Si", 0.1667, 0.3333, 0.3663], ["Si", 0.3333, 0.6667, 0.3663], ["Si", 0.3333, 0.1667, 0.3663], ["Si", 0.5, 0.5, 0.3663], ["Si", 0.6667, 0.8333, 0.3663], ["Si", 0.5, 1.0, 0.3663], ["Si", 0.6667, 0.3333, 0.3663], ["Si", 0.8333, 0.6667, 0.3663], ["Si", 0.8333, 0.1667, 0.3663], ["C", 0.1667, 0.6667, 0.353], ["C", 0.3333, 0.0, 0.353], ["C", 0.1667, 0.1667, 0.353], ["C", 0.3333, 0.5, 0.353], ["C", 0.5, 0.8333, 0.353], ["C", 0.5, 0.3333, 0.353], ["C", 0.6667, 0.6667, 0.353], ["C", 0.8333, 0.0, 0.353], ["C", 0.6667, 0.1667, 0.353], ["C", 0.8333, 0.5, 0.353], ["C", 0.0, 0.8333, 0.353], ["C", 0.0, 0.3333, 0.353], ["H", 0.1667, 0.6667, 0.3304], ["H", 0.3333, 0.0, 0.3304], ["H", 0.1667, 0.1667, 0.3304], ["H", 0.3333, 0.5, 0.3304], ["H", 0.5, 0.8333, 0.3304], ["H", 0.5, 0.3333, 0.3304], ["H", 0.6667, 0.6667, 0.3304], ["H", 0.8333, 0.0, 0.3304], ["H", 0.6667, 0.1667, 0.3304], ["H", 0.8333, 0.5, 0.3304], ["H", 0.0, 0.8333, 0.3304], ["H", 0.0, 0.3333, 0.3304], ["Si", 0.9999, 0.5024, 0.9978], ["Si", 0.1765, 0.8416, 0.9995], ["Si", 0.9994, 0.0045, 0.001], ["Si", 0.1652, 0.3344, 0.0015], ["Si", 0.3268, 0.6683, 0.9987], ["Si", 0.3301, 0.1658, 0.0024], ["Si", 0.4989, 0.4988, 0.0013], ["Si", 0.6554, 0.8192, 0.9986], ["Si", 0.5079, 0.9999, 0.002], ["Si", 0.6621, 0.3261, 0.9994], ["Si", 0.836, 0.6716, 0.9991], ["Si", 0.8385, 0.1677, 0.002], ["C", 0.1634, 0.67, 0.0132], ["C", 0.3402, 0.0036, 0.0139], ["C", 0.1658, 0.1681, 0.0148], ["C", 0.3324, 0.5014, 0.0128], ["C", 0.4984, 0.83, 0.0133], ["C", 0.4989, 0.3319, 0.0131], ["C", 0.6673, 0.6643, 0.0136], ["C", 0.8262, 0.9924, 0.0126], ["C", 0.6718, 0.1684, 0.0142], ["C", 0.8293, 0.499, 0.011], ["C", 0.0054, 0.8385, 0.012], ["C", 0.0011, 0.3366, 0.0142], ["Si", 0.1659, 0.6674, 0.0528], ["Si", 0.3343, 0.9999, 0.0536], ["Si", 0.1663, 0.167, 0.054], ["Si", 0.3326, 0.5004, 0.053], ["Si", 0.4997, 0.8323, 0.0531], ["Si", 0.5002, 0.3333, 0.0533], ["Si", 0.667, 0.6666, 0.0532], ["Si", 0.8309, 0.9974, 0.053], ["Si", 0.6682, 0.1675, 0.0537], ["Si", 0.8323, 0.4996, 0.0522], ["Si", 0.0013, 0.8341, 0.0528], ["Si", 0.0004, 0.3347, 0.0534], ["C", 0.1667, 0.5, 0.0664], ["C", 0.3333, 0.8333, 0.0664], ["C", 0.1667, 1.0, 0.0664], ["C", 0.3333, 0.3333, 0.0664], ["C", 0.5, 0.6667, 0.0664], ["C", 0.5, 0.1667, 0.0664], ["C", 0.6667, 0.5, 0.0664], ["C", 0.8333, 0.8333, 0.0664], ["C", 0.6667, 1.0, 0.0664], ["C", 0.8333, 0.3333, 0.0664], ["C", 0.0, 0.6667, 0.0664], ["C", 0.0, 0.1667, 0.0664], ["Si", 0.1667, 0.5, 0.1064], ["Si", 0.3333, 0.8333, 0.1064], ["Si", 0.1667, 1.0, 0.1064], ["Si", 0.3333, 0.3333, 0.1064], ["Si", 0.5, 0.6667, 0.1064], ["Si", 0.5, 0.1667, 0.1064], ["Si", 0.6667, 0.5, 0.1064], ["Si", 0.8333, 0.8333, 0.1064], ["Si", 0.6667, 1.0, 0.1064], ["Si", 0.8333, 0.3333, 0.1064], ["Si", 0.0, 0.6667, 0.1064], ["Si", 0.0, 0.1667, 0.1064], ["C", 0.1667, 0.6667, 0.1198], ["C", 0.3333, 0.0, 0.1198], ["C", 0.1667, 0.1667, 0.1198], ["C", 0.3333, 0.5, 0.1198], ["C", 0.5, 0.8333, 0.1198], ["C", 0.5, 0.3333, 0.1198], ["C", 0.6667, 0.6667, 0.1198], ["C", 0.8333, 0.0, 0.1198], ["C", 0.6667, 0.1667, 0.1198], ["C", 0.8333, 0.5, 0.1198], ["C", 0.0, 0.8333, 0.1198], ["C", 0.0, 0.3333, 0.1198], ["Si", 0.1667, 0.6667, 0.1597], ["Si", 0.3333, 0.0, 0.1597], ["Si", 0.1667, 0.1667, 0.1597], ["Si", 0.3333, 0.5, 0.1597], ["Si", 0.5, 0.8333, 0.1597], ["Si", 0.5, 0.3333, 0.1597], ["Si", 0.6667, 0.6667, 0.1597], ["Si", 0.8333, 0.0, 0.1597], ["Si", 0.6667, 0.1667, 0.1597], ["Si", 0.8333, 0.5, 0.1597], ["Si", 0.0, 0.8333, 0.1597], ["Si", 0.0, 0.3333, 0.1597], ["C", 1.0, 0.5, 0.1728], ["C", 0.1667, 0.8333, 0.1728], ["C", 0.0, 0.0, 0.1728], ["C", 0.1667, 0.3333, 0.1728], ["C", 0.3333, 0.6667, 0.1728], ["C", 0.3333, 0.1667, 0.1728], ["C", 0.5, 0.5, 0.1728], ["C", 0.6667, 0.8333, 0.1728], ["C", 0.5, 1.0, 0.1728], ["C", 0.6667, 0.3333, 0.1728], ["C", 0.8333, 0.6667, 0.1728], ["C", 0.8333, 0.1667, 0.1728], ["Si", 1.0, 0.5, 0.2129], ["Si", 0.1667, 0.8333, 0.2129], ["Si", 0.0, 0.0, 0.2129], ["Si", 0.1667, 0.3333, 0.2129], ["Si", 0.3333, 0.6667, 0.2129], ["Si", 0.3333, 0.1667, 0.2129], ["Si", 0.5, 0.5, 0.2129], ["Si", 0.6667, 0.8333, 0.2129], ["Si", 0.5, 1.0, 0.2129], ["Si", 0.6667, 0.3333, 0.2129], ["Si", 0.8333, 0.6667, 0.2129], ["Si", 0.8333, 0.1667, 0.2129], ["C", 0.1667, 0.6667, 0.2262], ["C", 0.3333, 0.0, 0.2262], ["C", 0.1667, 0.1667, 0.2262], ["C", 0.3333, 0.5, 0.2262], ["C", 0.5, 0.8333, 0.2262], ["C", 0.5, 0.3333, 0.2262], ["C", 0.6667, 0.6667, 0.2262], ["C", 0.8333, 0.0, 0.2262], ["C", 0.6667, 0.1667, 0.2262], ["C", 0.8333, 0.5, 0.2262], ["C", 0.0, 0.8333, 0.2262], ["C", 0.0, 0.3333, 0.2262], ["H", 0.1667, 0.6667, 0.2488], ["H", 0.3333, 0.0, 0.2488], ["H", 0.1667, 0.1667, 0.2488], ["H", 0.3333, 0.5, 0.2488], ["H", 0.5, 0.8333, 0.2488], ["H", 0.5, 0.3333, 0.2488], ["H", 0.6667, 0.6667, 0.2488], ["H", 0.8333, 0.0, 0.2488], ["H", 0.6667, 0.1667, 0.2488], ["H", 0.8333, 0.5, 0.2488], ["H", 0.0, 0.8333, 0.2488], ["H", 0.0, 0.3333, 0.2488], ["P", 0.2773, 0.0868, 0.7193], ["O", 0.9836, 0.0353, 0.6128], ["O", 0.4431, 0.7824, 0.8516], ["O", 0.1807, 0.8624, 0.6144], ["O", 0.5055, 0.7201, 0.8054], ["P", 0.516, 0.0157, 0.646], ["P", 0.7002, 0.1116, 0.7996], ["O", 0.8489, 0.7083, 0.9656], ["O", 0.0, 0.1838, 0.9226], ["O", 0.6384, 0.1544, 0.7758], ["O", 0.4324, 0.0875, 0.9328], ["O", 0.8251, 0.0901, 0.7932], ["P", 0.0664, 0.0206, 0.8503], ["O", 0.5869, 0.0247, 0.8745], ["O", 0.3119, 0.1345, 0.614], ["O", 0.3461, 0.8429, 0.7734], ["P", 0.208, 0.7819, 0.7026], ["O", 0.4335, 0.4623, 0.6777], ["O", 0.7294, 0.4432, 0.8054], ["O", 0.9076, 0.4772, 0.8431], ["O", 0.6942, 0.1586, 0.9251], ["O", 0.0839, 0.5452, 0.8821], ["O", 0.6968, 0.3614, 0.6128], ["O", 0.1414, 0.311, 0.9664], ["O", 0.0951, 0.2557, 0.7515], ["P", 0.2352, 0.9984, 0.6347], ["O", 0.0675, 0.7138, 0.7217], ["O", 0.4213, 0.5959, 0.9264], ["O", 0.0062, 0.0417, 0.9666], ["O", 0.6295, 0.1625, 0.6551], ["O", 0.3224, 0.7633, 0.7215], ["P", 0.1017, 0.8065, 0.818], ["P", 0.3672, 0.364, 0.7021], ["P", 0.9629, 0.1702, 0.6201], ["O", 0.014, 0.4583, 0.7139], ["P", 0.077, 0.5574, 0.8507], ["O", 0.8679, 0.5139, 0.7494], ["P", 0.0763, 0.1958, 0.7226], ["O", 0.0023, 0.1129, 0.8411], ["O", 0.1982, 0.3158, 0.7023], ["La", 0.8219, 0.0108, 0.8878], ["O", 0.5143, 0.0045, 0.6129], ["La", 0.5893, 0.3513, 0.7622], ["O", 0.3387, 0.458, 0.7938], ["O", 0.629, 0.2795, 0.9649], ["La", 0.1537, 0.6466, 0.927], ["O", 0.6182, 0.7688, 0.964], ["O", 0.9399, 0.398, 0.7941], ["La", 0.0855, 0.2853, 0.8007], ["La", 0.8167, 0.2698, 0.689], ["P", 0.4861, 0.8688, 0.8826], ["O", 0.5433, 0.0119, 0.9677], ["P", 0.5683, 0.8356, 0.8291], ["O", 0.9296, 0.6728, 0.9188], ["P", 0.8317, 0.3959, 0.8145], ["O", 0.2375, 0.1105, 0.8456], ["O", 0.0294, 0.7146, 0.7939], ["O", 0.8373, 0.4815, 0.6574], ["O", 0.5734, 0.9707, 0.8146], ["P", 0.5436, 0.625, 0.9446], ["O", 0.4965, 0.5009, 0.6142], ["P", 0.8345, 0.4926, 0.6266], ["O", 0.3303, 0.6609, 0.614], ["P", 0.2907, 0.1079, 0.8128], ["O", 0.0016, 0.5055, 0.9645], ["P", 0.3066, 0.7218, 0.7547], ["O", 0.9683, 0.4902, 0.6125], ["O", 0.3129, 0.6772, 0.9658], ["O", 0.3108, 0.1532, 0.9677], ["O", 0.0179, 0.9656, 0.8792], ["O", 0.7072, 0.8652, 0.8417], ["O", 0.1972, 0.7269, 0.6743], ["O", 0.9332, 0.138, 0.7087], ["O", 0.4325, 0.4083, 0.7306], ["O", 0.8535, 0.8685, 0.925], ["O", 0.8672, 0.1711, 0.9673], ["O", 0.2148, 0.8835, 0.9641], ["O", 0.2576, 0.9425, 0.8135], ["O", 0.7431, 0.2278, 0.8251], ["O", 0.1219, 0.0697, 0.7223], ["O", 0.1205, 0.3052, 0.6127], ["O", 0.1533, 0.5002, 0.8334], ["O", 0.8382, 0.6325, 0.6142], ["P", 0.004, 0.1765, 0.9534], ["O", 0.1277, 0.9951, 0.6538], ["O", 0.5012, 0.4984, 0.9667], ["P", 0.4637, 0.5932, 0.7828], ["O", 0.446, 0.2089, 0.8087], ["O", 0.6662, 0.8272, 0.6137], ["O", 0.128, 0.7252, 0.8437], ["O", 0.6667, 0.6148, 0.9278], ["O", 0.3642, 0.0045, 0.6517], ["La", 0.4898, 0.6625, 0.6459], ["P", 0.2739, 0.0312, 0.9454], ["O", 0.2537, 0.9473, 0.7039], ["O", 0.3607, 0.1162, 0.7455], ["O", 0.4031, 0.6491, 0.7566], ["P", 0.5875, 0.1401, 0.9462], ["O", 0.9181, 0.1787, 0.6491], ["O", 0.1434, 0.5915, 0.7568], ["O", 0.5181, 0.8924, 0.6603], ["O", 0.5946, 0.5917, 0.7734], ["O", 0.0149, 0.8789, 0.8308], ["O", 0.5845, 0.8243, 0.898], ["P", 0.8392, 0.7262, 0.932], ["O", 0.6607, 0.2877, 0.7192], ["P", 0.0081, 0.5551, 0.7361], ["O", 0.183, 0.1203, 0.7946], ["O", 0.1751, 0.0106, 0.9228], ["O", 0.3529, 0.2062, 0.6956], ["O", 0.3455, 0.8238, 0.8972]]}, "definitions": "The barrier for holes is the channel's valence edge less the insulator's, and that for electrons is the insulator's conduction edge less the channel's. By our own rule, the glass's valence edge passes over one filled level for every 20 anions, which in oxides usually puts it 0.2 to 0.7 eV under the highest, and with nitrogen can put it further. Its conduction edge passes over up to as many empty levels that are spread over fewer than ten atoms.", "run_times": ["r²SCAN and HSE06 on the channel's crystal (8 atoms): 8 s on 16 vCPUs (Intel Xeon).", "melt, quench and vibrations of the glass with PET-MAD, 6 runs (99 atoms): 812 to 2,364 s each on 4 vCPUs (AMD EPYC, Intel Xeon).", "r²SCAN relaxation of the glass in the DFT code, 6 runs (99 atoms): 220 to 445 s each on 16 vCPUs (AMD EPYC).", "levels of the glass in the DFT code, once with HSE06 and twice with dielectric-dependent PBE0, 6 runs (99 atoms): 234 to 857 s each on 16 vCPUs (AMD EPYC, Intel Xeon).", "melt and quench of the insulator on the channel with PET-MAD, 10 runs (279 atoms): 744 to 5,520 s each on 16 vCPUs (AMD EPYC, Intel Xeon).", "r²SCAN relaxation of the stack in the DFT code, 10 runs (375 atoms): 284 to 669 s each on 16 vCPUs (AMD EPYC, Intel Xeon)."]}